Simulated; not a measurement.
{"formula": "Y2CoIrSi4", "space_group": "Amm2", "property": "plasma frequency and Fermi velocity", "method": {"name": "r²SCAN", "program": "The DFT code and BoltzTraP2 26.3.1", "known_error": "In our tests on 28 metals, its plasma frequencies missed the measured ones by 13% in the median and were mostly too high, most of all in the magnets Fe and FeSn, at 1.7 and 2.6 times the measured."}, "notes": ["BoltzTraP2 interpolated the bands from 258 irreducible k-points. The sums over the Fermi surface are at 300 K, without spin–orbit coupling. The plasma frequency is Drude's, unscreened. All electrons are taken to have one mean free path λ, which isn't calculated. Correlations that make electrons heavier are left out.", "The remaining notes are on the crystal's structure and ground state.", "r²SCAN puts the magnetic metals Cr, Fe and Co too low in energy beside many of their compounds, so one that has been made can seem unstable, most of all where that element is among its competing phases."], "structure": {"cell": {"a": 4.034, "b": 4.074, "c": 16.513}, "sites": [["Y", "2a", 0, 0, 0], ["Y", "2b", 0.5, 0, 0.212], ["Co", "2a", 0, 0, 0.7822], ["Ir", "2b", 0.5, 0, 0.4269], ["Si", "2a", 0, 0, 0.3473], ["Si", "2a", 0, 0, 0.6491], ["Si", "2b", 0.5, 0, 0.5683], ["Si", "2b", 0.5, 0, 0.8475]], "relaxed_in": "r²SCAN", "starting_structure": "a calculated one from the Open Quantum Materials Database"}, "values": {"plasma_frequency_eV": 4.67, "rms_fermi_velocity_1e5_m_per_s": 5.95, "resistivity_times_mean_free_path_1e-16_ohm_m2": 13.9, "lowest_plasma_frequency_eV": 2.54, "highest_plasma_frequency_eV": 5.84, "resistivity_times_mean_free_path_along_best_axis_1e-16_ohm_m2": 9.09, "resistivity_times_mean_free_path_along_worst_axis_1e-16_ohm_m2": 40.1}, "ground_state": {"method": "r²SCAN", "program": "dft", "energy_above_hull_meV_per_atom": 22, "magnetic_order": "none"}, "notes_on_the_results": {"notes": ["The plasma frequency is 5.84 eV along a, 4.98 along b and 2.54 along c, with a root mean square of 4.67. On their own k-mesh, these sums have 0.40 states per eV and atom at the Fermi level.", "The resistivity times λ is 9.09 × 10⁻¹⁶ Ω m² along a, 12.3 along b and 40.1 along c, with a harmonic mean of 13.9."]}, "run_times": {"this_property": ["r²SCAN single point with band energies (8 atoms, 320 k-points, bands at 102 k-points): 26 s on 4 vCPUs (AMD EPYC).", "r²SCAN single point with band energies, 2 runs (8 atoms, 320 k-points): 14 s (bands at 258 k-points) and 14 s (bands at 320 k-points) on 16 vCPUs (AMD EPYC).", "BoltzTraP2, band interpolation and Boltzmann transport, 2 runs (8 atoms, 5 bands): 4 s (258 irreducible k-points) and 5 s (102 irreducible k-points) on 4 vCPUs (AMD EPYC).", "Together these used 9.8 vCPU-minutes."]}}